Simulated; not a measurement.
{"formula": "ThFe3", "space_group": "R-3m", "property": "electric field gradients and quadrupole couplings", "method": {"name": "r²SCAN", "program": "dft", "known_error": "In our tests on 74 crystals, none a known magnet or with a U, 83 quadrupole couplings lay typically 10% from the measured ones, but small ones can be far off, and in four salts with nearly degenerate d orbitals Fe's Mössbauer splittings were mostly 1.6 to 3 times too large."}, "notes": ["The gradients are for atoms at rest. Vzz is the tensor's principal value of largest size. A coupling is the size of eQVzz/h, for the isotope's tabulated quadrupole moment Q (Stone, IAEA, INDC(NDS)-0833, 2021). A site's number counts its element's sites in the structure's order.", "Spin–orbit coupling is left out, which can move the gradients at and beside Th. In our tests it moved some heavy elements' by next to nothing, and Bi's in Bi₂Se₃ by over half.", "We haven't compared a gradient at Th1 and Th2 with measurement, so the known error doesn't cover it.", "The gradients are those of the magnetic state, whose order, uneven filling of the orbitals or slight distortion can give a site a gradient or an asymmetry that the structure's symmetry forbids. Where it makes a site's atoms differ, the largest is given. An NQR line leaves out the hyperfine field of that order, which would split it.", "The remaining notes are on the crystal's structure and ground state.", "r²SCAN puts the magnetic metals Cr, Fe and Co too low in energy beside many of their compounds, so one that has been made can seem unstable, most of all where that element is among its competing phases.", "r²SCAN can give a metal moments that are too large, or that the real one lacks, and can choose the wrong order."], "caution": "Some of these results are doubtful; see the notes after them.", "values": {"sites": {"Th1": {"Vzz_1e21_V_per_m2": 24.7, "asymmetry": 0.0, "Vzz_axis": "along c", "isotope": "229Th", "quadrupole_coupling_size_MHz": 1857, "highest_NQR_line_MHz": 557}, "Th2": {"Vzz_1e21_V_per_m2": -26.6, "asymmetry": 0.0, "Vzz_axis": "along c", "isotope": "229Th", "quadrupole_coupling_size_MHz": 2004, "highest_NQR_line_MHz": 601}, "Fe1": {"Vzz_1e21_V_per_m2": -5.51, "asymmetry": 0.0}, "Fe2": {"Vzz_1e21_V_per_m2": -8.91, "asymmetry": 0.0}, "Fe3": {"Vzz_1e21_V_per_m2": -5.31, "asymmetry": 0.79}}}, "structure": {"cell": {"a": 5.192, "c": 25.24}, "sites": [["Th", "3a", 0, 0, 0], ["Th", "6c", 0, 0, 0.1415], ["Fe", "3b", 0, 0, 0.5], ["Fe", "6c", 0, 0, 0.3323], ["Fe", "18h", 0.1644, 0.8356, 0.4141]], "relaxed_in": "r²SCAN", "starting_structure": "a calculated one from the Materials Project"}, "ground_state": {"method": "r²SCAN", "program": "dft", "energy_above_hull_meV_per_atom": 54, "magnetic_order": "ferromagnetic"}, "notes_on_the_results": {"notes": ["At Fe1, Fe2 and Fe3, a coarser mesh of k-points may change the gradient by up to a quarter, or by 0.04 × 10²¹ V/m² where it is small."]}, "run_times": {"this_property": ["r²SCAN single point with electric field gradients, 2 runs (12 atoms, spin-polarised): 27 s (500 k-points) and 69 s (1,323 k-points) on 16 vCPUs (AMD EPYC)."]}}